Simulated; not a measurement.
{"formula": "SnS2", "space_group": "P-3m1", "property": "core-level shift in X-ray photoemission", "of": {"line": "S 2p", "reference": "2H-TaS₂, in space group 194"}, "method": {"name": "r²SCAN without spin–orbit coupling, with a core electron taken out of one atom in a supercell of 54 atoms, and the valence electrons relaxed (ΔSCF). Our own script subtracts the reference crystal's result", "program": "VASP 6.6.1, with our DFT code and pydefect 0.10.1 for a charged supercell's images", "known_error": "In our tests on 31 lines of mostly covalent crystals with a gap and no oxygen or halogen, it missed the measured shifts by 0.3 eV on average, usually too high, and by about 0.9 in diamond, AlN and ZnS, while in ionic oxides most shifts were about 1 eV too high."}, "notes": ["The hole leaves the supercell charged. The screening part includes a correction of +0.28 eV for its periodic images, with the electrons' permittivity of 5.2 to 7.5 that our DFT code gives in r²SCAN.", "Counted from the valence band's top, as the known error's measurements of such crystals are too, a shift tells as much of that top as of the atom's charge. Counted from the Fermi level, as most spectra are, the line would lie higher by up to that top's real distance from the conduction band. The top is r²SCAN's, whose error differs between kinds of state, so a small shift between two crystals with unlike tops may be the functional's.", "A positive shift is a higher binding energy than the reference's. The initial-state part is from the level's depth in the ground state, and the screening part is positive where the hole is screened less well than in the reference. Satellites, vibrations and surfaces are left out.", "The level's depth is from the crystal's own cell, and the screening part from two runs of the supercell with the same settings, with the hole and without. There the hole's atom is a species of its own, and the others may have softer PAW files.", "The reference was calculated at its measured structure.", "The remaining notes are on the crystal's structure and ground state.", "The gap in r²SCAN+rVV10 is typically 20 to 30% too narrow, by our tests."], "values": {"binding_energy_from_the_valence_band_top_eV": 160.26, "binding_energy_shift_eV": -0.55, "initial_state_part_eV": -0.86, "screening_part_eV": 0.31, "counted_from": "the valence band's top", "reference_counted_from": "the Fermi level"}, "structure": {"cell": {"a": 3.661, "c": 5.965}, "sites": [["Sn", "1a", 0, 0, 0], ["S", "2d", "1/3", "2/3", 0.2455]], "relaxed_in": "r²SCAN+rVV10", "starting_structure": "a measured one from the Crystallography Open Database"}, "ground_state": {"method": "r²SCAN+rVV10", "program": "our DFT code", "energy_above_hull_meV_per_atom": 0, "magnetic_order": "none"}, "run_times": {"this_property": ["Our DFT code, r²SCAN DFPT permittivity and Born charges with their ground state (3 atoms, 288 k-points, 288-point k-mesh for the field's response in a reduced basis): 85 s on 4 vCPUs (Intel Xeon).", "pydefect, image-charge correction: 1 s on 4 vCPUs (AMD EPYC).", "Its runs, timed or not, include those on its reference."]}}